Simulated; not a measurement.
{"formula": "Cs3B6H12Se4Br", "space_group": "P6_3mc", "property": "surface energy and band edges", "of": {"face": "(1 1 -2 0)", "termination": "2 H, with Cs at 0.11 Å beneath it as cut"}, "method": {"name": "r²SCAN on a slab, with HSE06 for the band edges that are marked so", "program": "dft", "known_error": "In our tests on ten faces, ionisation energies were on average 0.4 eV off in HSE06 and 0.8 in r²SCAN, and up to 1.1 and 1.7 too low (MgO), and seven faces' affinities 0.3 and 0.4 eV off on average, and up to 0.9 and 1.2; the surface energy is untested."}, "notes": ["The band edges are the crystal's own, and leave out the face's states in the gap.", "The cut parts a slightly buckled plane of atoms, and a face that ends in the whole plane can have very different values.", "The cut breaks 19.4 Cs–H (3.16 to 3.40 Å) and 7.3 Cs–Se (3.81 to 3.82 Å) bonds per nm², for the two new faces together.", "The slab is bare and stoichiometric. A learned potential (PET-OMat) chose its cut and starting positions, from which r²SCAN relaxed it, with its middle held. A reconstruction may have been missed.", "The remaining notes are on the crystal's structure and ground state.", "The gap in r²SCAN is typically 20 to 30% too narrow, by our tests."], "caution": "Some of these results are doubtful; see the notes after them.", "structure": {"cell": {"a": 10.721, "c": 8.887}, "sites": [["Cs", "6c", 0.1558, 0.8442, 0], ["B", "6c", 0.2308, 0.7692, 0.3657], ["B", "6c", 0.4363, 0.5637, 0.6689], ["H", "6c", 0.4338, 0.5662, 0.8046], ["H", "6c", 0.4963, 0.5037, 0.6174], ["H", "12d", 0.1076, 0.4044, 0.3236], ["Se", "2b", "1/3", "2/3", 0.2765], ["Se", "6c", 0.2258, 0.7742, 0.5969], ["Br", "2a", 0, 0, 0.254]], "relaxed_in": "r²SCAN", "starting_structure": "a calculated one from the Materials Project", "slab": {"atoms": 156, "thickness_A": 16.1, "surface_cell": {"a": 8.89, "b": 18.57, "gamma": 90.0}}}, "values": {"surface_energy_J_per_m2": 0.22, "ionisation_energy_eV": 5.47, "electron_affinity_eV": 0.46, "ionisation_energy_hse06_eV": 5.88, "electron_affinity_hse06_eV": 0.26, "gap_at_face_eV": 3.43, "filled_surface_states_above_valence_top_eV": 0.71, "empty_surface_states_below_conduction_bottom_eV": 0.88, "tensile_surface_stress_averaged_over_directions_N_per_m": 0.0, "outer_atoms_move_out_from_slab_middle_A": {"H": -0.01}}, "ground_state": {"method": "r²SCAN", "program": "dft", "energy_above_hull_meV_per_atom": 0, "magnetic_order": "none"}, "notes_on_the_results": {"notes": ["The lowest of the face's empty states lies only 1.33 eV under the vacuum level, and so may reach well outside the face.", "Another cut of this face gives 0.18 J/m²."]}, "run_times": {"this_property": ["The learned potential PET-OMat, first guess at the structure, which DFT may not use (52 atoms): 9 s on 4 vCPUs (Intel Xeon).", "The learned potential PET-OMat, screening and relaxations of candidate slabs, 5 runs: from 3.1 min (at most 128 atoms, 1 face) to 12 min (at most 200 atoms, 4 faces) on 16 vCPUs (AMD EPYC), summing to 29 min.", "r²SCAN relaxation in a fixed cell, 8 runs (cell with vacuum): from 36 s (104 atoms, 4 k-points, 6 steps) to 88 s (156 atoms, 4 k-points, 6 steps) on 16 vCPUs (AMD EPYC), summing to 7.6 min.", "r²SCAN single point, 20 runs: from 25 s (104 atoms, 2 k-points, cell with vacuum) to 3.8 min (156 atoms, 36 k-points, cell with vacuum) on 16 vCPUs (AMD EPYC), summing to 23 min.", "r²SCAN single point, 3 runs (52 atoms): from 24 s (12 k-points) to 43 s (18 k-points) on 4 vCPUs (AMD EPYC), summing to 1.7 min.", "r²SCAN single point with band energies, 4 runs (156 atoms, 6 k-points, cell with vacuum): from 2.7 min to 3.6 min (both of those: bands at 10 k-points) on 16 vCPUs (AMD EPYC), summing to 12 min.", "r²SCAN single point with band energies (52 atoms, 12 k-points, bands at 1 k-point): 21 s on 4 vCPUs (AMD EPYC).", "HSE06 single point with band energies (52 atoms, 12 k-points, bands at 2 k-points): 78 s on 32 vCPUs (AMD EPYC).", "HSE06 single point, 4 runs (104 atoms, cell with vacuum): from 2.1 min (2 k-points) to 3.5 min (4 k-points) on 16 vCPUs (AMD EPYC), summing to 10 min.", "Together these used 23 vCPU-hours.", "These runs were for 7 cuts of its faces together."]}}